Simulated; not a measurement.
{"material": "amorphous SiO₂/largely crystalline HfO₂ with an oxide layer of 75% Nb and 25% Y", "family": "dipole layers between amorphous silica and largely crystalline hafnia", "design": {"dopant": "Y", "codopant": "Nb", "share": 75}, "added_cations_1e14_per_cm2": {"Nb": 5.44, "Y": 1.81}, "method": "Learned potentials made this structure. NEP89 quenched the two films, and PET-MAD relaxed them, and then, with every mass set to 25 u, melted the middle of the stack at 5000 K, held it at 3200 K for 4.5 ps, cooled it to 1400 K in 9 ps and then to 100 K, and relaxed it. r²SCAN in our DFT code at 500 eV (PAW, Γ point, dipole correction) then relaxed it for up to 12 steps, towards 0.12 eV/Å. Atoms tagged 0 stayed where the potentials put them, and those tagged 2 moved as one body. The undoped stacks' and crystalline oxides' values were calculated beforehand in our DFT code, with the same PAW files. A threshold shift is the vacuum step of a blank, which is the same stack with a layer of HfO₂, less this stack's.", "check_against_measurements": {"summary": "This method missed its check against measured shifts twice. At first, against the stack with no layer, only three of La, Al, Y, Mg and Sc had the right sign, where four were asked. The blank was brought in after that, and Ti, Ta, Sr and three lanthanides were tried, the last with Y standing in for them in the melt. Differences between layers were then 0.32 V off (root mean square), where 0.25 was allowed and predicting no change gives 0.44. Against the blank, ten of the 11 shifts were too negative, and two of the three measured as positive weren't reproduced. The most negative shift was about twice the largest reported for it, and for the four new elements with negative measured shifts, differences were no better than predicting none. So the check supports a large change's direction, and not its size. Most measured doses are unknown, and two values are inferred from abstracts. The other elements, and the gap, thickness and energy, are unchecked.", "properties": {"threshold shift": {"bar": "missed, with differences between layers 0.32 V off, where 0.25 was allowed and predicting no change gives 0.44, and two of three measured positive shifts not reproduced", "least_change_taken_as_resolved": "0.75 V"}}}, "limits": "There is no silicon channel, gate metal or fixed charge, and the layer was put at the interface by hand. The potentials have no explicit long-range electrostatics. PET-MAD's energies favour large dipoles more than r²SCAN's do, so it probably exaggerates differences between layers. The slab's free faces can set its gap. The melt's height is fixed by an assumed volume for each oxide, which the added thickness mostly repeats.", "zero_of_the_shifts": "The blank only adds HfO₂ to HfO₂, which should shift nothing, yet its vacuum step lies 0.26 ± 0.05 V from that of the stack with no layer, for an unknown cause. So the zero of these shifts is unsure by about that much, and those from the blank were mostly more negative than the measured ones. This layer's mean shift is negative from the blank and positive from the stack with no layer, so the calculation doesn't show which way it moves a threshold.", "cells": 126, "threshold_shift_V": {"mean": -0.268, "standard_error": 0.062}, "added_thickness_angstrom": {"mean": 3.158, "standard_error": 0.027}, "slab_gap_r2SCAN_plus_HSE06_opening_eV": {"mean": 4.328, "standard_error": 0.033}, "energy_per_cation_from_crystalline_oxide_eV": {"mean": -0.033, "standard_error": 0.031}, "single_cells_shifts_V": [-0.33, -1.28, -0.74, -0.28, -0.54, 0.55, -0.25, 0.71, -2.13, -0.26, -0.44, -0.36, -0.75, 0.13, 0.76, -0.32, -0.9, 0.13, 0.98, 0.03, -1.24, -0.26, -0.34, 0.17, -1.78, 0.55, -0.56, -1.54, -0.04, 0.18, 0.46, -1.16, -0.44, -0.02, 0.03, -0.84, -0.91, -0.13, -0.29, -0.66, -0.9, 0.26, -0.65, -0.08, 0.01, -0.3, -0.27, 0.3, 0.72, -0.37, 0.19, 0.4, 0.91, -0.34, 0.73, 0.21, 0.12, -0.44, -0.77, -1.23, 0.96, -0.91, -1.22, -0.47, 0.69, -0.11, -1.55, 1.55, -0.6, -0.51, 1.26, 0.11, -0.32, -1.06, 0.38, -0.61, -0.27, 0.04, 0.14, -1.25, 0.21, -1.28, 0.02, -2.08, -1.88, 0.63, 0.31, -1.75, 0.25, 0.59, 0.21, -0.09, 0.2, -0.12, -0.81, -0.49, -0.24, -1.75, -0.29, -1.19, 0.6, -0.07, -0.44, -0.02, -1.27, -0.57, 0.71, -0.45, -0.91, -0.6, -0.29, -0.57, -0.17, -0.2, -0.05, 0.19, 0.64, 0.29, 0.31, -0.46, -0.03, -0.15, 0.01, -0.01, -0.52, -0.86], "report": "Means over 126 cells, each ± its standard error. Learned potentials melted, quenched and relaxed them, and r²SCAN relaxed their middles further.\nLeft out: 1 because the gap was under 0.2 eV; 1 because an atom of the melt reached an outer face.\nThreshold shift from the blank: −0.27 ± 0.06 V. Single cells scatter by 0.70 V, with quartiles of −0.60, −0.26 and +0.18 V.\nThat is a dipole of −0.10 ± 0.02 D for each added cation, counted positive where the hafnia's side is positive.\nFrom the stack with no layer, the shift would be +0.01 ± 0.07 V. The check against measurements didn't settle which zero is better. The two zeros give opposite signs here.\nFormal ionic charges on the same atoms, with no electronic screening, would give −0.02 ± 0.33 V from the blank.\nIn 4 of the cells, HSE06 at fixed atoms moves the shift by −0.02 ± 0.02 V. That isn't included.\nNo measured shift was compared for Nb.\nMeasured with Y alone, in other stacks: −0.14 V for 0.1 nm of its oxide, and −0.22 V for 0.7 nm (Zheng et al., IEEE Transactions on Electron Devices, 2022).\nNb: effective coordination number 4.7, with Nb–O bonds of 1.92 Å. Of its oxygens, 22% also bind Si and 59% Hf. Its depths have a standard deviation of 1.8 Å.\nY: effective coordination number 5.3, with Y–O bonds of 2.26 Å. Of its oxygens, 32% also bind Si and 47% Hf. Its depths have a standard deviation of 1.8 Å.\nAgainst the stack with no layer, Si–O–Si bridges change by −0.7 ± 0.2 a cell, and oxygens on just one Si by +1.5 ± 0.4. Against the blank, whose HfO₂ itself opens about two bridges, they change by +1.3 ± 0.2 and −2.6 ± 0.4.\nThickness added to the stack with no layer: +3.16 ± 0.03 Å. The melt was held 3.08 Å taller, by an assumed 42.5 Å³ for each added cation with its oxygen, so this thickness mostly repeats an input.\nGap of the whole slab: 4.33 ± 0.03 eV, against 5.09 in the blank. It is r²SCAN's mean of 3.22 eV, plus the 1.11 eV that HSE06 adds in 4 of the cells.\nIn r²SCAN the highest filled state lies 95% on O, with 35% in the two unmelted outer layers. In r²SCAN the lowest empty state lies 62% on Nb, 32% on O, with 1% in the two unmelted outer layers. A state's shares are as our DFT code divides it among the atoms, and another division would give other shares.\nEnergy to take in a cation from Nb₂O₅ (space group 15, relaxed in r²SCAN in VASP) and Y₂O₃ (space group 206, relaxed in r²SCAN in VASP): −0.03 ± 0.03 eV. It includes what the fast quench leaves in the glass.\nr²SCAN's root mean square force on the melted atoms was 0.17 eV/Å before it relaxed them. The largest force left in a cell has a median of 0.11 eV/Å, and is at most 2.86.", "run_times": ["melt and quench of 2 cells with the learned potential PET-MAD, 64 runs (170 atoms): 3,307 to 7,091 s each on 4 vCPUs (AMD EPYC, Intel Xeon).", "r²SCAN relaxation in our DFT code, 127 runs (170 atoms): 112 to 1,051 s each on 16 vCPUs (AMD EPYC, Intel Xeon).", "HSE06 single point in our DFT code, 4 runs (170 atoms): 429 to 949 s each on 16 vCPUs (AMD EPYC, Intel Xeon)."]}